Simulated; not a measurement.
{"formula": "Zn3BeTe4", "space_group": "I-42m", "property": "band gap", "method": {"name": "HSE06, without phonons or spin–orbit coupling, but for the values that name the coupling", "program": "dft", "known_error": "In our tests on 150 semiconductors to which it gave 1 to 4 eV, HSE06 missed the measured gap by 0.3 eV on average, and was up to about 1 eV too narrow in ionic ones."}, "notes": ["The change that spin–orbit coupling makes to the gap is from HSE06 made self-consistent with it.", "In our tests on 16 gaps under 4 eV, HSE06 with the coupling was 0.2 eV narrower than measured on average, and it can be 1 eV narrower in an ionic crystal.", "Coordinates of k are in the reciprocal axes of the conventional cell."], "values": {"band_gap_eV": 2.79, "gap_type": "indirect, but nearly direct", "valence_top_at": "Γ", "conduction_bottom_at": "zone-boundary point k = (0.5, 0.5, 0)", "least_direct_gap_eV": 2.81, "least_direct_gap_at": "Γ", "band_gap_with_spin_orbit_eV": 2.48, "least_direct_gap_with_spin_orbit_eV": 2.5}, "structure": {"cell": {"a": 5.972, "c": 11.918}, "sites": [["Zn", "2a", 0, 0, 0], ["Zn", "4d", 0, 0.5, 0.25], ["Be", "2b", 0, 0, 0.5], ["Te", "8i", 0.2368, 0.2368, 0.3802]], "relaxed_in": "r²SCAN+rVV10", "starting_structure": "a calculated one from the Alexandria database"}, "ground_state": {"method": "r²SCAN+rVV10", "program": "dft", "energy_above_hull_meV_per_atom": 6, "band_gap_eV": 2.29, "band_gap_with_spin_orbit_eV": 2.02, "magnetic_order": "none"}, "run_times": {"this_property": ["HSE06 single point with band energies, 2 runs (8 atoms): 11 s (16 k-points, bands at 1 k-point) and 35 s (75 k-points, bands at 5 k-points) on 16 vCPUs (AMD EPYC).", "HSE06+SOC single point with band energies (8 atoms, 16 k-points, bands at 1 k-point): 87 s on 16 vCPUs (AMD EPYC).", "Together these used 35 vCPU-minutes."]}}